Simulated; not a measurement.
{"formula": "AgAsSe2", "space_group": "R-3m", "property": "spin–orbit splittings at the band edges", "method": {"name": "r²SCAN with spin–orbit coupling", "program": "dft", "known_error": "In our tests on 11 semiconductors with no atom heavier than tellurium, r²SCAN's split-off energies were typically 5% under the measured ones (in Carrier and Wei, arXiv:cond-mat/0403409), while its gaps are usually too narrow, and its spin splittings have had only one test against measurement (Sakano et al., arXiv:1205.3005)."}, "notes": ["The bands, and so the gap, were made self-consistent with spin–orbit coupling, with no atom moved.", "The crystal has an inversion, which with time reversal keeps every level twofold, so no band's spins are split.", "Coordinates of k are in the reciprocal axes of the conventional cell.", "The remaining notes are on the crystal's structure and ground state.", "A real form can lie above another if it is made at high pressure or temperature. DFT can also misrank two forms, as r²SCAN puts rutile above anatase, and hcp Co above bcc.", "r²SCAN puts Cu's and Ag's filled d levels too high, so such a compound's gap is typically 0.6 to 1.1 eV too narrow, and can close."], "caution": "The crystal's structure or ground state is in some doubt; see the notes after the results.", "values": {"r²SCAN_gap_without_the_coupling_eV": 0.11, "r²SCAN_gap_with_the_coupling_eV": 0.1, "valence_top_at": "near k = (0.22, 0.22, 0)", "conduction_bottom_at": "near k = (0, 0.18, 0.38)", "valence_spin_splitting_meV": 0, "valence_spin_splitting_coefficient_α_eV_Å": 0, "conduction_spin_splitting_meV": 0, "conduction_spin_splitting_coefficient_α_eV_Å": 0}, "measured": ["Measured on AgAsSe2 (rocksalt (B1), Fm-3m): band gap 0.9 eV."], "structure": {"cell": {"a": 3.892, "c": 19.619}, "sites": [["Ag", "3a", 0, 0, 0], ["As", "3b", 0, 0, 0.5], ["Se", "6c", 0, 0, 0.2454]], "relaxed_in": "r²SCAN", "starting_structure": "a measured one from the Crystallography Open Database"}, "ground_state": {"method": "r²SCAN", "program": "dft", "energy_above_hull_meV_per_atom": 69, "magnetic_order": "none"}, "notes_on_the_results": {"notes": ["Without the coupling, neither edge is a threefold level that lies clear of the other bands, so no split-off energy is given.", "The remaining notes are on the crystal's structure and ground state.", "The crystal lies 69 meV per atom above another structure of this formula, one built by analogy with a form of AgAsS₂, in space group R-3."]}, "run_times": {"this_property": ["r²SCAN+SOC single point with band energies (4 atoms, 196 k-points, with a search for the band edges): 22 s on 16 vCPUs (AMD EPYC)."]}}